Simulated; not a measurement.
{"formula": "Gd2CF2", "space_group": "P-3m1", "property": "relaxed structure and formation energy", "method": {"name": "r²SCAN", "program": "dft", "known_error": "On oxides and halides in our tests, it missed measured formation enthalpies by 0.07 eV per atom and volumes by 1% on average. Its competing phases and elements may have used any of our builds. Put on one zero, their energies agreed within 0.13 meV per atom in nine of ten, but about one magnetic run in fifty ended in another state."}, "notes": ["A learned potential took the relaxation's first steps, and DFT finished it. No distortion of lower symmetry was looked for, except any that an order of spins or orbitals brings, so the crystal may be unstable against one.", "The hull is built from a list of measured and predicted phases of these elements, in the same method. Most of those were relaxed by a learned potential and then loosely by DFT, which in a few left the potential's cell as it was.", "Our list of phases has no other structure of this formula, so none was compared.", "Its gap is called direct or indirect in the zone of the magnetic cell, which is twice as large as the crystal's primitive cell and folds its bands.", "The gap in r²SCAN is typically 20 to 30% too narrow, by our tests.", "r²SCAN can choose the wrong magnetic order, or give one to a crystal that really has none."], "structure": {"cell": {"a": 3.723, "c": 6.435}, "sites": [["Gd", "2d", "1/3", "2/3", 0.2146], ["C", "1a", 0, 0, 0], ["F", "2d", "1/3", "2/3", 0.6128]], "relaxed_in": "r²SCAN", "before_relaxation": {"source": "a calculated one from the Materials Project", "space_group": "P-3m1", "cell": {"a": 3.72, "c": 6.44}, "sites": [["Gd", "2d", "1/3", "2/3", 0.2145], ["C", "1a", 0, 0, 0], ["F", "2d", "1/3", "2/3", 0.6126]]}}, "values": {"formation_energy_eV_per_atom": -2.588, "energy_above_hull_meV_per_atom": 0, "cohesive_energy_eV_per_atom": 6.07, "band_gap_eV": 1.36, "gap_is_direct": false, "least_direct_gap_eV": 1.4, "density_g_per_cm3": 7.84, "volume_Å3_per_atom": 15.45, "magnetic_order": "antiferromagnetic", "kind_of_order_is_decided_in_this_method": true, "net_moment_μB_per_formula_unit": 0.0, "dimensions_of_bonding": 3, "is_polar": false, "nearest_neighbours_Å": {"Gd–F": 2.42, "Gd–C": 2.55}, "neighbours": {"Gd": "4 F (3 at 2.42 and 1 at 2.56 Å) and 3 C at 2.55 Å", "C": "6 Gd at 2.55 Å", "F": "4 Gd (3 at 2.42 and 1 at 2.56 Å)"}, "shortest_distances_of_other_pairs_Å": {"Gd–Gd": 3.5}, "lowest_mixture_of_other_formulas": [{"formula": "GdF3", "space_group": "Pnma", "share_of_atoms": 0.533, "formation_energy_eV_per_atom": -4.412, "structure_is_by_analogy": true}, {"formula": "Gd2C", "space_group": "R-3m", "share_of_atoms": 0.267, "formation_energy_eV_per_atom": -0.334, "structure_is_from": "the Materials Project"}, {"formula": "Gd4C5", "space_group": "Pbam", "share_of_atoms": 0.2, "formation_energy_eV_per_atom": -0.376, "structure_is_by_analogy": true}], "energy_above_that_mixture_meV_per_atom": -71}, "notes_on_the_results": {"notes": ["Through its 3 C and 4 F, Gd shares edges with 12 Gd, and corners with 3 Gd.", "The formation energy is relative to ferromagnetic hcp Gd, graphite and F₂ molecules.", "The relaxed crystal is itself among the listed phases, one from the Materials Project, and the Materials Project or the COD lists a sample in its space group."]}, "run_times": {"relaxation_and_ground_state": ["r²SCAN single point, 10 runs (spin-polarised): from 7 s (5 atoms, 144 k-points) to 17 s (10 atoms, 144 k-points, light settings) on 4 vCPUs, summing to 2.0 min.", "r²SCAN single point (10 atoms, 288 k-points, spin-polarised): 9 s on 16 vCPUs (Intel Xeon).", "r²SCAN relaxation (5 atoms, 288 k-points, spin-polarised, 6 steps): 14 s on 4 vCPUs (AMD EPYC).", "r²SCAN relaxation (10 atoms, 288 k-points, spin-polarised, 4 steps): 15 s on 16 vCPUs (AMD EPYC).", "r²SCAN single point with band energies, 3 runs (10 atoms, 288 k-points, spin-polarised): from 10 s (bands at 52 k-points) to 16 s (bands at 141 k-points) on 16 vCPUs (AMD EPYC), summing to 37 s.", "Together these used 25 vCPU-minutes."]}}